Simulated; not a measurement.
{"material": "amorphous Ge₀.₆Al₀.₄O₁.₁N₀.₄₇ on Si", "family": "amorphous insulators on silicon, germanium and other cubic channels", "design": {"channel": "Si", "host": "Ge", "guest": "Al", "share": 0.4, "nitrogen": 0.3}, "what": "one periodic stack of amorphous Ge₀.₆Al₀.₄O₁.₁N₀.₄₇ and Si(001), with two interfaces", "formula": "Al22Ge33N30O70Si88", "method": "A stack is periodic, with two abrupt interfaces on Si(001), and has no native oxide, interlayer, hydrogen or fixed charge. The insulator has just enough extra anions to take the electrons of the faces' cut bonds. The insulator was melted and quenched between the faces by the learned potential PET-MAD, with every mass set to 25 u, under restraints that keep the channel whole, its back bonds free of anions, the anions apart and the film unpolarised. Then r²SCAN relaxed it for up to about eight steps at one k-point, with the channel's inner planes held, and lined up the two sides by the potentials at their atoms. The insulator's edges are medians over 6 cells of the glass alone, which PET-MAD quenched and r²SCAN relaxed. They are from PBE0 with 1/ε∞ of exact exchange, in one snapshot of PET-MAD's zero-point and 300 K vibrations. The channel's edges are HSE06's at r²SCAN's lattice, with the valence edge raised as spin–orbit coupling raises r²SCAN's. The code is our DFT code, but for the channel's lattice and spin–orbit shift and the glass's ε∞, which are VASP's.", "check_against_measurements": {"summary": "This method failed its check, against internal photoemission from one group on 12 channels and photoemission from seven groups on silicon. Between channels, a change in the insulator's conduction edge over the channel's valence edge was 0.68 eV off (root mean square), where 0.5 was allowed and predicting no change gives 0.70. A change of insulator was 0.69 eV off for electrons, against 0.64, and 0.87 for holes, against 0.92. Without silica, both were about twice as far off as predicting no change. Against internal photoemission, the conduction edges of insulators other than silica lay 0.5 eV too low on silicon, on average, and 0.5 eV too high on germanium. Barriers for holes were 0.7 eV too high on average, and Al₂O₃'s and HfO₂'s on silicon 0.9 to 2.3 eV too high. Nine of the alloy channels weren't compared, SiGe among them. The channel's gap, which the barrier for electrons subtracts, is unchecked, as are the density, the permittivity and the bonds.", "properties": {}}, "caveats": ["The potential feels no long-range field, and it sets where the ions near the interface end up, and so the interface's dipole. Melting eight pairs again in r²SCAN moved their mean barriers by up to 0.7 eV, and the standard errors leave that out.", "A stack has a gap if r²SCAN gives it over 0.3 eV at its one k-point. The others are averaged in, and the mean is unsound if they are the majority.", "By our own rule, a cell is partly crystallised if its cations' strongest Bragg peak is over half a perfect crystal's. Glassy ones have 0.15 to 0.4 of it, and some lie between.", "The hybrid's gaps of these glasses can miss those of real films by about 2 eV either way. Silica's is 9.9 eV against a measured 8.9 (Afanas'ev and Stesmans, 2000)."], "this_stack": {"electron_barrier_ev": null, "hole_barrier_ev": null, "r2scan_gap_at_one_k_point_ev": 0.072}, "mean_of_all_stacks": {"electron_barrier_ev": null, "hole_barrier_ev": null, "percent_with_a_gap": 40.0}, "partly_crystallised": false, "strongest_bragg_peak_of_the_cations": 0.212, "mean_atom_of_the_channel_faces": {"bonds_to_insulator_anions": 2.125, "bonds_to_insulator_cations": 0.125, "bonds_along_the_face": 0.0, "share_with_under_four_bonds": 0.062}, "largest_force_left_ev_angstrom": 0.096, "quench_ps": 14.1, "structure_from_learned_potential": {"lattice_angstrom": [[10.88, 0.0, 0.0], [0.0, 10.88, 0.0], [0.0, 0.0, 33.03]], "sites_fractional": [["Si", 0.0349, 0.032, 0.4156], ["Si", 0.2593, 0.223, 0.4092], ["Si", 0.0758, 0.4772, 0.4355], ["Si", 0.2303, 0.731, 0.4212], ["Si", 0.5345, 0.989, 0.4038], ["Si", 0.7126, 0.2256, 0.4086], ["Si", 0.5091, 0.54, 0.4216], ["Si", 0.7495, 0.7015, 0.4291], ["Si", 0.1341, 0.3746, 0.373], ["Si", 0.3853, 0.1046, 0.3656], ["Si", 0.1268, 0.8752, 0.3751], ["Si", 0.374, 0.6336, 0.3739], ["Si", 0.6059, 0.3835, 0.3742], ["Si", 0.8801, 0.1296, 0.3731], ["Si", 0.6582, 0.8497, 0.3639], ["Si", 0.8214, 0.6767, 0.3643], ["Si", 0.0023, 0.2551, 0.331], ["Si", 0.2458, 0.9909, 0.3286], ["Si", 0.9991, 0.7563, 0.3319], ["Si", 0.2532, 0.5042, 0.3314], ["Si", 0.4982, 0.2516, 0.3293], ["Si", 0.7606, 0.0059, 0.3285], ["Si", 0.4985, 0.7484, 0.3292], ["Si", 0.7401, 0.4991, 0.3314], ["Si", 0.125, 0.125, 0.2882], ["Si", 0.375, 0.375, 0.2882], ["Si", 0.125, 0.625, 0.2882], ["Si", 0.375, 0.875, 0.2882], ["Si", 0.625, 0.125, 0.2882], ["Si", 0.875, 0.375, 0.2882], ["Si", 0.625, 0.625, 0.2882], ["Si", 0.875, 0.875, 0.2882], ["Si", 0.0, 0.0, 0.247], ["Si", 0.25, 0.25, 0.247], ["Si", 0.0, 0.5, 0.247], ["Si", 0.25, 0.75, 0.247], ["Si", 0.5, 0.0, 0.247], ["Si", 0.75, 0.25, 0.247], ["Si", 0.5, 0.5, 0.247], ["Si", 0.75, 0.75, 0.247], ["Si", 0.125, 0.375, 0.2059], ["Si", 0.375, 0.125, 0.2059], ["Si", 0.125, 0.875, 0.2059], ["Si", 0.375, 0.625, 0.2059], ["Si", 0.625, 0.375, 0.2059], ["Si", 0.875, 0.125, 0.2059], ["Si", 0.625, 0.875, 0.2059], ["Si", 0.875, 0.625, 0.2059], ["Si", 0.0, 0.25, 0.1647], ["Si", 0.25, 0.0, 0.1647], ["Si", 0.0, 0.75, 0.1647], ["Si", 0.25, 0.5, 0.1647], ["Si", 0.5, 0.25, 0.1647], ["Si", 0.75, 0.0, 0.1647], ["Si", 0.5, 0.75, 0.1647], ["Si", 0.75, 0.5, 0.1647], ["Si", 0.125, 0.125, 0.1235], ["Si", 0.375, 0.375, 0.1235], ["Si", 0.125, 0.625, 0.1235], ["Si", 0.375, 0.875, 0.1235], ["Si", 0.625, 0.125, 0.1235], ["Si", 0.875, 0.375, 0.1235], ["Si", 0.625, 0.625, 0.1235], ["Si", 0.875, 0.875, 0.1235], ["Si", 0.0, 0.0084, 0.0796], ["Si", 0.2477, 0.2498, 0.0814], ["Si", 0.004, 0.5035, 0.0831], ["Si", 0.2483, 0.7557, 0.0797], ["Si", 0.4985, 0.0003, 0.0807], ["Si", 0.7512, 0.2466, 0.0837], ["Si", 0.4916, 0.5068, 0.0843], ["Si", 0.7501, 0.755, 0.0838], ["Si", 0.1237, 0.3794, 0.0405], ["Si", 0.3724, 0.1255, 0.0397], ["Si", 0.1362, 0.8954, 0.0376], ["Si", 0.3778, 0.6291, 0.0384], ["Si", 0.6209, 0.3771, 0.0494], ["Si", 0.8701, 0.1365, 0.0365], ["Si", 0.6285, 0.8745, 0.0406], ["Si", 0.8868, 0.6406, 0.0446], ["Si", 0.9525, 0.3122, 0.0002], ["Si", 0.2521, 0.0343, 0.9834], ["Si", 0.984, 0.7869, 0.0004], ["Si", 0.274, 0.4793, 0.9989], ["Si", 0.4897, 0.2744, 0.0043], ["Si", 0.7633, 0.9842, 0.9976], ["Si", 0.5462, 0.7139, 1.0], ["Si", 0.7462, 0.5115, 0.0142], ["O", 0.2138, 0.6352, 0.8715], ["Ge", 0.417, 0.9983, 0.8436], ["O", 0.218, 0.2074, 0.81], ["Al", 0.6313, 0.1406, 0.7946], ["N", 0.2575, 0.6372, 0.6847], ["O", 0.5477, 0.1086, 0.7482], ["Ge", 0.1701, 0.5268, 0.6528], ["Ge", 0.071, 0.1363, 0.9381], ["Al", 0.2522, 0.322, 0.776], ["Al", 0.9234, 0.561, 0.711], ["Al", 0.2025, 0.4527, 0.5651], ["O", 0.1603, 0.3895, 0.462], ["N", 0.7889, 0.9314, 0.8769], ["N", 0.0109, 0.2584, 0.6707], ["N", 0.4929, 0.8932, 0.8802], ["Ge", 0.2572, 0.9652, 0.6704], ["O", 0.1274, 0.6216, 0.4323], ["O", 0.0346, 0.4346, 0.5513], ["O", 0.4732, 0.9166, 0.4406], ["Ge", 0.4096, 0.1808, 0.4855], ["O", 0.0429, 0.6775, 0.5228], ["O", 0.5282, 0.107, 0.8341], ["O", 0.6562, 0.6867, 0.887], ["N", 0.2016, 0.524, 0.9545], ["Al", 0.0238, 0.7245, 0.7866], ["N", 0.6459, 0.8151, 0.8107], ["Al", 0.2866, 0.619, 0.9171], ["O", 0.0119, 0.0439, 0.8251], ["Ge", 0.7914, 0.0549, 0.9123], ["Ge", 0.392, 0.5532, 0.7911], ["N", 0.2739, 0.7765, 0.4687], ["O", 0.565, 0.2563, 0.9609], ["Al", 0.725, 0.1883, 0.496], ["O", 0.2525, 0.5283, 0.5193], ["N", 0.2503, 0.3795, 0.6677], ["O", 0.657, 0.0041, 0.5761], ["Ge", 0.379, 0.8979, 0.4853], ["N", 0.1568, 0.5841, 0.6006], ["O", 0.3313, 0.2925, 0.5202], ["O", 0.5039, 0.6424, 0.5398], ["O", 0.1997, 0.2921, 0.5921], ["O", 0.0459, 0.6426, 0.7395], ["Ge", 0.0099, 0.3104, 0.7243], ["O", 0.6669, 0.2917, 0.8115], ["O", 0.7396, 0.2792, 0.4524], ["Al", 0.7647, 0.8918, 0.7794], ["O", 0.4223, 0.5042, 0.4586], ["Al", 0.936, 0.9093, 0.846], ["Ge", 0.4227, 0.648, 0.6703], ["O", 0.5113, 0.7704, 0.9563], ["N", 0.0709, 0.4172, 0.8797], ["Ge", 0.1626, 0.2547, 0.6454], ["O", 0.3254, 0.2221, 0.7376], ["O", 0.6032, 0.0349, 0.6623], ["Al", 0.9943, 0.5908, 0.5694], ["O", 0.7441, 0.8488, 0.7295], ["N", 0.5929, 0.4075, 0.8928], ["Ge", 0.2185, 0.5839, 0.7357], ["N", 0.146, 0.9849, 0.9473], ["N", 0.6184, 0.6362, 0.4364], ["Ge", 0.1168, 0.8433, 0.9233], ["Ge", 0.7137, 0.0079, 0.6259], ["Al", 0.3093, 0.4122, 0.4808], ["O", 0.9424, 0.285, 0.814], ["O", 0.6457, 0.6002, 0.9895], ["O", 0.3709, 0.9629, 0.7921], ["N", 0.3645, 0.2709, 0.443], ["O", 0.799, 0.2082, 0.8865], ["O", 0.8307, 0.2789, 0.5256], ["Ge", 0.6685, 0.7268, 0.7068], ["Ge", 0.6432, 0.6535, 0.7953], ["O", 0.623, 0.1045, 0.4146], ["N", 0.3047, 0.9493, 0.7203], ["Al", 0.599, 0.4036, 0.6566], ["O", 0.0681, 0.1755, 0.885], ["O", 0.9202, 0.0717, 0.9433], ["Al", 0.9506, 0.2965, 0.8691], ["O", 0.0207, 0.5694, 0.8137], ["Ge", 0.61, 0.7769, 0.5355], ["Ge", 0.8431, 0.2431, 0.6595], ["Ge", 0.0976, 0.4212, 0.9313], ["O", 0.2766, 0.0258, 0.8672], ["N", 0.943, 0.4893, 0.4643], ["Al", 0.3855, 0.0737, 0.7487], ["Al", 0.2546, 0.7352, 0.6001], ["Ge", 0.9127, 0.4066, 0.5138], ["O", 0.8423, 0.4154, 0.9918], ["O", 0.8446, 0.5522, 0.5311], ["N", 0.304, 0.6811, 0.7714], ["Al", 0.8828, 0.4547, 0.8019], ["N", 0.6188, 0.5096, 0.6121], ["O", 0.2706, 0.4536, 0.8184], ["Ge", 0.9055, 0.7714, 0.6453], ["O", 0.1286, 0.8418, 0.7874], ["Al", 0.5538, 0.5687, 0.8772], ["Ge", 0.1439, 0.5198, 0.8448], ["Ge", 0.5268, 0.0485, 0.5489], ["Ge", 0.8917, 0.9347, 0.5004], ["O", 0.4256, 0.1285, 0.5817], ["Al", 0.3565, 0.2669, 0.5728], ["O", 0.0031, 0.163, 0.7465], ["O", 0.0382, 0.7407, 0.9566], ["N", 0.8832, 0.6447, 0.6057], ["O", 0.8983, 0.818, 0.8031], ["O", 0.827, 0.1257, 0.6231], ["N", 0.4859, 0.8946, 0.5279], ["Ge", 0.6524, 0.8336, 0.8651], ["N", 0.7775, 0.0572, 0.7906], ["N", 0.7724, 0.393, 0.6554], ["O", 0.4329, 0.5526, 0.915], ["N", 0.558, 0.1647, 0.5097], ["O", 0.0244, 0.5132, 0.6738], ["O", 0.3828, 0.4305, 0.5821], ["O", 0.8643, 0.8737, 0.9915], ["N", 0.8397, 0.7624, 0.4651], ["Ge", 0.6994, 0.3259, 0.8614], ["O", 0.5315, 0.7626, 0.6789], ["O", 0.2283, 0.1079, 0.6502], ["O", 0.1431, 0.1336, 0.4225], ["N", 0.5215, 0.5713, 0.8231], ["Al", 0.2724, 0.8489, 0.7671], ["N", 0.3478, 0.4519, 0.7481], ["O", 0.3995, 0.6633, 0.6162], ["Ge", 0.9146, 0.6397, 0.4898], ["N", 0.794, 0.6413, 0.6821], ["O", 0.4857, 0.5044, 0.6809], ["O", 0.6943, 0.0238, 0.955], ["N", 0.517, 0.2773, 0.6807], ["O", 0.1979, 0.1763, 0.9756], ["O", 0.8319, 0.4215, 0.8574], ["O", 0.316, 0.047, 0.4904], ["Ge", 0.4217, 0.8737, 0.9289], ["Al", 0.211, 0.688, 0.5127], ["O", 0.1283, 0.3908, 0.7486], ["Ge", 0.4977, 0.3925, 0.9362], ["O", 0.252, 0.7819, 0.5518], ["N", 0.0058, 0.2991, 0.9512], ["O", 0.7849, 0.5785, 0.7926], ["O", 0.59, 0.6426, 0.7452], ["O", 0.8984, 0.4248, 0.7434], ["Ge", 0.4914, 0.5556, 0.583], ["Al", 0.612, 0.1496, 0.6988], ["N", 0.3975, 0.3898, 0.9819], ["O", 0.2373, 0.8549, 0.6353], ["O", 0.7754, 0.0398, 0.4881], ["O", 0.2786, 0.7803, 0.9286], ["Al", 0.1573, 0.1084, 0.8438], ["O", 0.7681, 0.1904, 0.7035], ["O", 0.7691, 0.8592, 0.6317], ["Ge", 0.7771, 0.5448, 0.6302], ["Ge", 0.9196, 0.1352, 0.7903], ["Ge", 0.387, 0.3539, 0.7021], ["O", 0.387, 0.9884, 0.9645], ["O", 0.9949, 0.9745, 0.4573], ["O", 0.0471, 0.8452, 0.8774]]}, "structure_after_r2scan": {"lattice_angstrom": [[10.88, 0.0, 0.0], [0.0, 10.88, 0.0], [0.0, 0.0, 33.03]], "sites_fractional": [["Si", 0.04, 0.0208, 0.416], ["Si", 0.265, 0.2105, 0.4102], ["Si", 0.0813, 0.4611, 0.4352], ["Si", 0.2327, 0.7151, 0.4229], ["Si", 0.5369, 0.9759, 0.4031], ["Si", 0.7113, 0.2145, 0.4101], ["Si", 0.5128, 0.5284, 0.4226], ["Si", 0.762, 0.6772, 0.4324], ["Si", 0.1398, 0.3627, 0.3732], ["Si", 0.3876, 0.0957, 0.366], ["Si", 0.1323, 0.8647, 0.3737], ["Si", 0.3766, 0.6267, 0.3723], ["Si", 0.6092, 0.3773, 0.3729], ["Si", 0.882, 0.122, 0.3724], ["Si", 0.6608, 0.8441, 0.3635], ["Si", 0.8222, 0.6752, 0.3662], ["Si", 0.0024, 0.252, 0.3311], ["Si", 0.246, 0.9895, 0.3283], ["Si", 0.9975, 0.7521, 0.3316], ["Si", 0.2506, 0.4992, 0.3312], ["Si", 0.496, 0.2468, 0.3295], ["Si", 0.7574, 0.0028, 0.3282], ["Si", 0.4996, 0.7484, 0.3289], ["Si", 0.7414, 0.4995, 0.3313], ["Si", 0.125, 0.125, 0.2882], ["Si", 0.375, 0.375, 0.2882], ["Si", 0.125, 0.625, 0.2882], ["Si", 0.375, 0.875, 0.2882], ["Si", 0.625, 0.125, 0.2882], ["Si", 0.875, 0.375, 0.2882], ["Si", 0.625, 0.625, 0.2882], ["Si", 0.875, 0.875, 0.2882], ["Si", 0.0, 0.0, 0.247], ["Si", 0.25, 0.25, 0.247], ["Si", 0.0, 0.5, 0.247], ["Si", 0.25, 0.75, 0.247], ["Si", 0.5, 0.0, 0.247], ["Si", 0.75, 0.25, 0.247], ["Si", 0.5, 0.5, 0.247], ["Si", 0.75, 0.75, 0.247], ["Si", 0.125, 0.375, 0.2059], ["Si", 0.375, 0.125, 0.2059], ["Si", 0.125, 0.875, 0.2059], ["Si", 0.375, 0.625, 0.2059], ["Si", 0.625, 0.375, 0.2059], ["Si", 0.875, 0.125, 0.2059], ["Si", 0.625, 0.875, 0.2059], ["Si", 0.875, 0.625, 0.2059], ["Si", 0.0, 0.25, 0.1647], ["Si", 0.25, 0.0, 0.1647], ["Si", 0.0, 0.75, 0.1647], ["Si", 0.25, 0.5, 0.1647], ["Si", 0.5, 0.25, 0.1647], ["Si", 0.75, 0.0, 0.1647], ["Si", 0.5, 0.75, 0.1647], ["Si", 0.75, 0.5, 0.1647], ["Si", 0.125, 0.125, 0.1235], ["Si", 0.375, 0.375, 0.1235], ["Si", 0.125, 0.625, 0.1235], ["Si", 0.375, 0.875, 0.1235], ["Si", 0.625, 0.125, 0.1235], ["Si", 0.875, 0.375, 0.1235], ["Si", 0.625, 0.625, 0.1235], ["Si", 0.875, 0.875, 0.1235], ["Si", 0.9956, 0.0118, 0.0807], ["Si", 0.2474, 0.2468, 0.0806], ["Si", 0.0058, 0.5017, 0.0832], ["Si", 0.2549, 0.7503, 0.0804], ["Si", 0.4963, 0.9979, 0.0794], ["Si", 0.7526, 0.2446, 0.0838], ["Si", 0.4941, 0.5041, 0.084], ["Si", 0.7509, 0.754, 0.0834], ["Si", 0.1237, 0.3771, 0.0403], ["Si", 0.3668, 0.121, 0.0364], ["Si", 0.1126, 0.8711, 0.0451], ["Si", 0.3794, 0.6245, 0.0373], ["Si", 0.6229, 0.373, 0.0491], ["Si", 0.8669, 0.1313, 0.0356], ["Si", 0.6264, 0.8704, 0.0397], ["Si", 0.8841, 0.6327, 0.0448], ["Si", 0.9535, 0.3037, 0.0006], ["Si", 0.2914, 0.0662, 0.9703], ["Si", 0.9773, 0.776, 0.0004], ["Si", 0.2769, 0.4741, 0.9988], ["Si", 0.4925, 0.2713, 0.0049], ["Si", 0.7624, 0.9762, 0.9969], ["Si", 0.5501, 0.7059, 0.9997], ["Si", 0.7489, 0.5026, 0.0129], ["O", 0.2142, 0.6217, 0.8711], ["Ge", 0.4231, 0.9776, 0.8427], ["O", 0.2276, 0.1871, 0.8115], ["Al", 0.6389, 0.1187, 0.7939], ["N", 0.2647, 0.5974, 0.6871], ["O", 0.5535, 0.078, 0.7482], ["Ge", 0.1796, 0.4884, 0.6546], ["Ge", 0.0772, 0.1258, 0.9364], ["Al", 0.2663, 0.2957, 0.7766], ["Al", 0.9296, 0.5427, 0.7132], ["Al", 0.2148, 0.4194, 0.566], ["O", 0.1708, 0.376, 0.4608], ["N", 0.7964, 0.9147, 0.8754], ["N", 0.0216, 0.2304, 0.6697], ["N", 0.5003, 0.8681, 0.8768], ["Ge", 0.2588, 0.9288, 0.6719], ["O", 0.1283, 0.6073, 0.4305], ["O", 0.0486, 0.4017, 0.5509], ["O", 0.474, 0.8987, 0.4387], ["Ge", 0.4173, 0.1585, 0.4861], ["O", 0.0545, 0.6492, 0.5251], ["O", 0.5339, 0.0867, 0.8332], ["O", 0.6651, 0.6686, 0.8865], ["N", 0.2043, 0.5141, 0.9539], ["Al", 0.0299, 0.7008, 0.7883], ["N", 0.6567, 0.7945, 0.8092], ["Al", 0.2884, 0.6105, 0.9165], ["O", 0.0214, 0.0258, 0.822], ["Ge", 0.7995, 0.0377, 0.9111], ["Ge", 0.4048, 0.5233, 0.7905], ["N", 0.2802, 0.7539, 0.4701], ["O", 0.5627, 0.2451, 0.9613], ["Al", 0.7326, 0.1654, 0.496], ["O", 0.2631, 0.5018, 0.5209], ["N", 0.2598, 0.3419, 0.6692], ["O", 0.6712, 0.9805, 0.5751], ["Ge", 0.3885, 0.8758, 0.4852], ["N", 0.1649, 0.5468, 0.6025], ["O", 0.3388, 0.2678, 0.5213], ["O", 0.5095, 0.6116, 0.5415], ["O", 0.2103, 0.2584, 0.5928], ["O", 0.0493, 0.6253, 0.7404], ["Ge", 0.0249, 0.3028, 0.7211], ["O", 0.6725, 0.2704, 0.8115], ["O", 0.7403, 0.2657, 0.4537], ["Al", 0.7765, 0.8722, 0.7787], ["O", 0.4221, 0.4898, 0.4576], ["Al", 0.9479, 0.8954, 0.8464], ["Ge", 0.4294, 0.6132, 0.6729], ["O", 0.5164, 0.7597, 0.9555], ["N", 0.0791, 0.3954, 0.8804], ["Ge", 0.1735, 0.2179, 0.6457], ["O", 0.3267, 0.1883, 0.7372], ["O", 0.6116, 0.0005, 0.6619], ["Al", 0.0055, 0.5558, 0.571], ["O", 0.7534, 0.8234, 0.7291], ["N", 0.5961, 0.3915, 0.8927], ["Ge", 0.2182, 0.5468, 0.7379], ["N", 0.157, 0.9862, 0.9585], ["N", 0.6251, 0.6209, 0.4355], ["Ge", 0.1284, 0.8482, 0.9288], ["Ge", 0.7231, 0.9771, 0.6256], ["Al", 0.3177, 0.39, 0.4819], ["O", 0.948, 0.2683, 0.8136], ["O", 0.6501, 0.5944, 0.9888], ["O", 0.3766, 0.9352, 0.7925], ["N", 0.3715, 0.253, 0.4446], ["O", 0.8048, 0.1922, 0.8865], ["O", 0.8449, 0.2493, 0.5249], ["Ge", 0.6757, 0.7017, 0.7067], ["Ge", 0.6536, 0.6324, 0.7949], ["O", 0.6201, 0.096, 0.4149], ["N", 0.3094, 0.9154, 0.7214], ["Al", 0.6076, 0.3688, 0.6569], ["O", 0.0678, 0.1544, 0.8833], ["O", 0.9324, 0.0471, 0.9404], ["Al", 0.9548, 0.2793, 0.8683], ["O", 0.0288, 0.5451, 0.8142], ["Ge", 0.6164, 0.7457, 0.5397], ["Ge", 0.8533, 0.2093, 0.6606], ["Ge", 0.1138, 0.3969, 0.9317], ["O", 0.2843, 0.006, 0.8679], ["N", 0.9504, 0.4683, 0.465], ["Al", 0.3909, 0.0424, 0.7484], ["Al", 0.261, 0.6989, 0.6026], ["Ge", 0.926, 0.3783, 0.514], ["O", 0.8464, 0.4081, 0.9897], ["O", 0.8585, 0.5211, 0.5339], ["N", 0.3098, 0.6468, 0.7711], ["Al", 0.8909, 0.4343, 0.8016], ["N", 0.6285, 0.476, 0.6127], ["O", 0.2802, 0.4311, 0.8195], ["Ge", 0.9079, 0.7396, 0.6463], ["O", 0.1403, 0.812, 0.7922], ["Al", 0.5596, 0.5529, 0.877], ["Ge", 0.1537, 0.4982, 0.8454], ["Ge", 0.5389, 0.0209, 0.5483], ["Ge", 0.9033, 0.9209, 0.5017], ["O", 0.4353, 0.0963, 0.5812], ["Al", 0.3663, 0.235, 0.5737], ["O", 0.0208, 0.1581, 0.7465], ["O", 0.0463, 0.7389, 0.9582], ["N", 0.8978, 0.608, 0.6085], ["O", 0.9083, 0.7994, 0.8046], ["O", 0.8394, 0.0916, 0.624], ["N", 0.5, 0.8681, 0.5261], ["Ge", 0.6624, 0.814, 0.8634], ["N", 0.788, 0.0394, 0.7884], ["N", 0.7806, 0.3581, 0.6558], ["O", 0.4343, 0.5407, 0.9134], ["N", 0.5669, 0.1396, 0.5096], ["O", 0.0364, 0.4751, 0.6798], ["O", 0.3924, 0.3984, 0.5834], ["O", 0.8618, 0.8644, 0.9899], ["N", 0.8431, 0.7365, 0.4706], ["Ge", 0.703, 0.3092, 0.8612], ["O", 0.5382, 0.7307, 0.6785], ["O", 0.2333, 0.0678, 0.6481], ["O", 0.1444, 0.1249, 0.4234], ["N", 0.5329, 0.5507, 0.8227], ["Al", 0.2796, 0.8162, 0.7686], ["N", 0.3711, 0.4127, 0.7506], ["O", 0.4056, 0.6282, 0.6185], ["Ge", 0.9238, 0.6146, 0.4933], ["N", 0.802, 0.615, 0.6821], ["O", 0.4953, 0.4702, 0.6813], ["O", 0.6994, 0.0145, 0.9533], ["N", 0.5259, 0.2418, 0.6804], ["O", 0.2437, 0.1922, 0.9481], ["O", 0.8361, 0.4043, 0.8567], ["O", 0.3245, 0.0242, 0.4907], ["Ge", 0.4329, 0.8599, 0.9257], ["Al", 0.2224, 0.6612, 0.5151], ["O", 0.1447, 0.3828, 0.7489], ["Ge", 0.4966, 0.3792, 0.9353], ["O", 0.2646, 0.75, 0.5548], ["N", 0.0166, 0.279, 0.9535], ["O", 0.7976, 0.5606, 0.7902], ["O", 0.5979, 0.6181, 0.7451], ["O", 0.9084, 0.404, 0.7439], ["Ge", 0.4993, 0.5248, 0.585], ["Al", 0.6207, 0.1146, 0.6987], ["N", 0.4048, 0.3895, 0.9829], ["O", 0.2372, 0.8145, 0.6384], ["O", 0.786, 0.02, 0.485], ["O", 0.2842, 0.7749, 0.9286], ["Al", 0.1632, 0.0866, 0.8439], ["O", 0.7768, 0.154, 0.7038], ["O", 0.7737, 0.8258, 0.6306], ["Ge", 0.7852, 0.5101, 0.6315], ["Ge", 0.9295, 0.1206, 0.788], ["Ge", 0.3994, 0.3197, 0.7036], ["O", 0.4115, 0.9937, 0.9534], ["O", 0.0014, 0.9491, 0.4551], ["O", 0.0614, 0.8616, 0.8825]]}, "definitions": "The barrier for holes is the channel's valence edge less the insulator's, and that for electrons is the insulator's conduction edge less the channel's. By our own rule, the glass's valence edge passes over one filled level for every 20 anions, which in oxides usually puts it 0.2 to 0.7 eV under the highest, and with nitrogen can put it further. Its conduction edge passes over up to as many empty levels that are spread over fewer than ten atoms.", "notes_on_the_results": {"why_null": "Most of this design's stacks have no gap, so charge can cross their interfaces and pin the line-up. The mean barriers are left null, as are those of each stack with no gap."}, "run_times": ["r²SCAN and HSE06 on the channel's crystal in our DFT code (8 atoms): 26 s on 16 vCPUs (Intel Xeon).", "melt, quench and vibrations of the glass with PET-MAD, 6 runs (123 atoms): 1,290 to 2,899 s each on 4 vCPUs (AMD EPYC, Intel Xeon).", "r²SCAN relaxation of the glass in our DFT code, 6 runs (123 atoms): 88 to 394 s each on 16 vCPUs (AMD EPYC, Intel Xeon).", "levels of the glass in our DFT code, once with HSE06 and twice with dielectric-dependent PBE0, 6 runs (123 atoms): 463 to 954 s each on 16 vCPUs (AMD EPYC, Intel Xeon).", "melt and quench of the insulator on the channel with PET-MAD, 10 runs (243 atoms): 631 to 1,514 s each on 16 vCPUs (AMD EPYC, Intel Xeon).", "r²SCAN relaxation of the stack in our DFT code, 10 runs (243 atoms): 106 to 282 s each on 16 vCPUs (AMD EPYC)."]}